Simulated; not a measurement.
{"formula": "C18H14AuCl2PSe", "space_group": "P-1", "property": "electric field gradients and quadrupole couplings", "method": {"name": "r²SCAN+rVV10", "program": "dft", "known_error": "These runs use's own PAW data, which differ from the ground state's."}, "notes": ["The gradients are for atoms at rest. Vzz is the tensor's principal value of largest size. A coupling is the size of eQVzz/h, for the isotope's tabulated quadrupole moment Q (Stone, IAEA, INDC(NDS)-0833, 2021). A site's number counts its element's sites in the structure's order.", "Spin–orbit coupling is left out, which can move the gradients at and beside Au. In our tests it moved some heavy elements' by next to nothing, and Bi's in Bi₂Se₃ by over half.", "Our tests had no ²H. Where water or a CH₃, NH₃ or NH₄ group turns, a measured coupling is an average, and can be far smaller.", "The remaining notes are on the crystal's structure and ground state.", "In a crystal of molecules, the gap in r²SCAN+rVV10 was typically 35 to 45% narrower than by G₀W₀ in our tests."], "caution": "Some of these results are doubtful; see the notes after them.", "structure": {"cell": {"a": 7.923, "b": 9.183, "c": 12.477, "alpha": 80.19, "beta": 76.78, "gamma": 88.57}, "sites": [["Au", "2i", 0.1471, 0.1417, 0.3145], ["C", "2i", 0.1134, 0.337, 0.8878], ["C", "2i", 0.1228, 0.2737, 0.7925], ["C", "2i", 0.1141, 0.8111, 0.3371], ["C", "2i", 0.1262, 0.6627, 0.3836], ["C", "2i", 0.1655, 0.9258, 0.3853], ["C", "2i", 0.1892, 0.6268, 0.4795], ["C", "2i", 0.2089, 0.8655, 0.0906], ["C", "2i", 0.2295, 0.887, 0.481], ["C", "2i", 0.2386, 0.4399, 0.8885], ["C", "2i", 0.238, 0.9907, 0.0078], ["C", "2i", 0.2404, 0.7388, 0.5277], ["C", "2i", 0.2589, 0.3121, 0.6984], ["C", "2i", 0.3107, 0.7401, 0.0783], ["C", "2i", 0.3658, 0.9896, 0.9109], ["C", "2i", 0.3724, 0.4798, 0.7947], ["C", "2i", 0.3825, 0.4155, 0.7], ["C", "2i", 0.4369, 0.7397, 0.9808], ["C", "2i", 0.4626, 0.8634, 0.897], ["P", "2i", 0.0353, 0.8592, 0.2129], ["H", "2i", 0.0088, 0.3078, 0.9611], ["H", "2i", 0.0871, 0.5757, 0.3449], ["H", "2i", 0.1618, 0.0887, 0.02], ["H", "2i", 0.198, 0.5117, 0.5157], ["H", "2i", 0.2295, 0.4888, 0.9627], ["H", "2i", 0.2673, 0.2619, 0.6245], ["H", "2i", 0.2712, 0.9715, 0.5202], ["H", "2i", 0.2895, 0.7119, 0.603], ["H", "2i", 0.2903, 0.6432, 0.1434], ["H", "2i", 0.39, 0.0874, 0.8469], ["H", "2i", 0.4699, 0.5611, 0.7938], ["H", "2i", 0.4405, 0.1388, 0.1796], ["H", "2i", 0.4876, 0.4467, 0.6274], ["H", "2i", 0.5174, 0.6437, 0.9699], ["Se", "2i", 0.0749, 0.9209, 0.7763], ["Cl", "2i", 0.1317, 0.3844, 0.2124], ["Cl", "2i", 0.3492, 0.2267, 0.4018]], "relaxed_in": "r²SCAN+rVV10", "starting_structure": "a measured one from the Crystallography Open Database"}, "values": {"sites": {"Au": {"Vzz_1e21_V_per_m2": 21.7, "asymmetry": 0.69, "Vzz_axis": "at 83° to its shortest bond (to C)", "isotope": "197Au", "quadrupole_coupling_size_MHz": 288, "highest_NQR_line_MHz": 155}, "C1": {"Vzz_1e21_V_per_m2": 3.42, "asymmetry": 0.19}, "C2": {"Vzz_1e21_V_per_m2": -2.0, "asymmetry": 0.64}, "C3": {"Vzz_1e21_V_per_m2": -1.8, "asymmetry": 0.53}, "C4": {"Vzz_1e21_V_per_m2": 3.48, "asymmetry": 0.26}, "C5": {"Vzz_1e21_V_per_m2": 2.61, "asymmetry": 0.94}, "C6": {"Vzz_1e21_V_per_m2": 3.26, "asymmetry": 0.09}, "C7": {"Vzz_1e21_V_per_m2": -1.97, "asymmetry": 0.72}, "C8": {"Vzz_1e21_V_per_m2": 3.37, "asymmetry": 0.21}, "C9": {"Vzz_1e21_V_per_m2": 3.32, "asymmetry": 0.09}, "C10": {"Vzz_1e21_V_per_m2": 3.54, "asymmetry": 0.17}, "C11": {"Vzz_1e21_V_per_m2": 3.75, "asymmetry": 0.08}, "C12": {"Vzz_1e21_V_per_m2": 3.41, "asymmetry": 0.2}, "C13": {"Vzz_1e21_V_per_m2": 3.41, "asymmetry": 0.18}, "C14": {"Vzz_1e21_V_per_m2": 3.3, "asymmetry": 0.1}, "C15": {"Vzz_1e21_V_per_m2": 3.91, "asymmetry": 0.03}, "C16": {"Vzz_1e21_V_per_m2": 3.43, "asymmetry": 0.04}, "C17": {"Vzz_1e21_V_per_m2": 3.28, "asymmetry": 0.1}, "C18": {"Vzz_1e21_V_per_m2": 3.81, "asymmetry": 0.03}, "P": {"Vzz_1e21_V_per_m2": 3.36, "asymmetry": 0.36}, "H1": {"Vzz_1e21_V_per_m2": 2.71, "asymmetry": 0.06, "isotope": "2H", "quadrupole_coupling_size_MHz": 0.187, "highest_NQR_line_MHz": 0.143}, "H2": {"Vzz_1e21_V_per_m2": 2.6, "asymmetry": 0.08, "isotope": "2H", "quadrupole_coupling_size_MHz": 0.18, "highest_NQR_line_MHz": 0.138}, "H3": {"Vzz_1e21_V_per_m2": 2.7, "asymmetry": 0.06, "isotope": "2H", "quadrupole_coupling_size_MHz": 0.187, "highest_NQR_line_MHz": 0.143}, "H4": {"Vzz_1e21_V_per_m2": 2.76, "asymmetry": 0.05, "isotope": "2H", "quadrupole_coupling_size_MHz": 0.19, "highest_NQR_line_MHz": 0.145}, "H5": {"Vzz_1e21_V_per_m2": 2.74, "asymmetry": 0.06, "isotope": "2H", "quadrupole_coupling_size_MHz": 0.189, "highest_NQR_line_MHz": 0.145}, "H6": {"Vzz_1e21_V_per_m2": 2.62, "asymmetry": 0.08, "isotope": "2H", "quadrupole_coupling_size_MHz": 0.181, "highest_NQR_line_MHz": 0.139}, "H7": {"Vzz_1e21_V_per_m2": 2.73, "asymmetry": 0.06, "isotope": "2H", "quadrupole_coupling_size_MHz": 0.189, "highest_NQR_line_MHz": 0.144}, "H8": {"Vzz_1e21_V_per_m2": 2.72, "asymmetry": 0.05, "isotope": "2H", "quadrupole_coupling_size_MHz": 0.188, "highest_NQR_line_MHz": 0.143}, "H9": {"Vzz_1e21_V_per_m2": 2.64, "asymmetry": 0.08, "isotope": "2H", "quadrupole_coupling_size_MHz": 0.182, "highest_NQR_line_MHz": 0.141}, "H10": {"Vzz_1e21_V_per_m2": 2.74, "asymmetry": 0.06, "isotope": "2H", "quadrupole_coupling_size_MHz": 0.189, "highest_NQR_line_MHz": 0.145}, "H11": {"Vzz_1e21_V_per_m2": 2.69, "asymmetry": 0.05, "isotope": "2H", "quadrupole_coupling_size_MHz": 0.186, "highest_NQR_line_MHz": 0.141}, "H12": {"Vzz_1e21_V_per_m2": 2.75, "asymmetry": 0.05, "isotope": "2H", "quadrupole_coupling_size_MHz": 0.19, "highest_NQR_line_MHz": 0.145}, "H13": {"Vzz_1e21_V_per_m2": 2.75, "asymmetry": 0.06, "isotope": "2H", "quadrupole_coupling_size_MHz": 0.19, "highest_NQR_line_MHz": 0.145}, "H14": {"Vzz_1e21_V_per_m2": 2.76, "asymmetry": 0.05, "isotope": "2H", "quadrupole_coupling_size_MHz": 0.19, "highest_NQR_line_MHz": 0.145}, "Se": {"Vzz_1e21_V_per_m2": -53.6, "asymmetry": 0.5}, "Cl1": {"Vzz_1e21_V_per_m2": 19.2, "asymmetry": 0.17, "isotope": "35Cl", "quadrupole_coupling_size_MHz": 37.9, "highest_NQR_line_MHz": 19.0}, "Cl2": {"Vzz_1e21_V_per_m2": 24.2, "asymmetry": 0.18, "isotope": "35Cl", "quadrupole_coupling_size_MHz": 47.8, "highest_NQR_line_MHz": 24.0}}}, "ground_state": {"method": "r²SCAN+rVV10", "program": "dft", "energy_above_hull_meV_per_atom": 175, "magnetic_order": "none"}, "notes_on_the_results": {"notes": ["By Löwdin's projections in the DFT code, Au's d orbitals hold 9.29 electrons, and dxy + dx²−y² − (dxz + dyz)/2 − dz² is −0.48, with z along the axis of Vzz. These counts move charge from anions to cations, so they compare only between sites with like neighbours, and to about 0.03 electron. A positive imbalance makes Vzz more positive, but uneven p orbitals, which aren't counted, often outweigh it.", "The gradient at Au is less sure than the known error says. Those of linear gold(I) were 11 to 38% too small, and those of square-planar gold(III) up to 1.9 mm/s off, most of all where the measured one is near zero.", "Where the asymmetry is near 1, Vzz's sign and axis say little."]}, "run_times": {"this_property": ["r²SCAN+rVV10 single point with electric field gradients (74 atoms, 48 k-points): 2.2 min on 4 vCPUs (Intel Xeon).", "r²SCAN+rVV10 single point (74 atoms, 48 k-points): 2.3 min on 16 vCPUs (Intel Xeon).", "Together these used 45 vCPU-minutes."]}}